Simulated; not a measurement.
{"title": "On bare β-Ga₂O₃(010), one Ga atom takes 1 tfac", "sort": "removal by an acid", "process": "A model of a step in thermal atomic layer etching. Materials and reagents are varied systematically, so this pair needn't be a known or workable etch.", "surface": "bare β-Ga₂O₃(010). The reacting atom is one of the top Ga atoms, chosen for its low coordination. It starts with 3 O as neighbours.", "notation": "Each energy is that of its equation's right side less the left, so it's negative where energy is released. What isn't in square brackets is a gas. tfac is trifluoroacetylacetonate.", "series": [{"series": "On oxides, a metal atom takes 1 tfac", "what_changes": "the surface", "here": "bare β-Ga₂O₃(010)"}, {"series": "On bare β-Ga₂O₃(010), one Ga atom takes 1 of an anionic ligand", "what_changes": "the ligand", "here": "tfac"}, {"series": "On bare β-Ga₂O₃(010), one Ga atom takes one tfac after another", "what_changes": "their number", "here": 1}], "method": {"slab": "The slab was cut from the bulk crystal, with 6 planes, of which the lowest 2 are held. Its back is bare and relaxed. For this record DFT relaxed all but the 40 held atoms of the slab's 120 (Ga₄₈O₇₂), in a periodic cell of 11.59 by 12.21 Å at 104° (1.37 nm²) that is 27.5 Å high.", "dft": "Plane-wave PAW DFT in our DFT code, with a cutoff of 570 eV (around which the plane waves fade out), the Γ point alone, Gaussian smearing of 0.02 eV and a dipole correction. Each gas is one molecule in a box, at the same cutoff. Structures were converged on r²SCAN+rVV10's own forces, to 0.03 eV/Å unless a doubt says otherwise, by our optimiser, in which a learned potential only chooses the next point. Each energy is then a single point with a search for lower electronic states, magnetic ones included. The values in HSE06-D3(BJ), rev-vdW-DF2, RPBE and ωB97M-V are such single points on r²SCAN+rVV10's structures, and not those methods' own minima or saddles. RPBE has no dispersion term, so can put a state that dispersion binds, as it does a large adsorbed molecule, far too high.", "search": "Each changed surface was searched with the potential PET-MAD-S 1.6, learned from r²SCAN without spin, with D3(BJ) added, in 480 relaxations from random starts, short hot dynamics, ligands placed anew, hops of anions and hops of protons. Only forms in which every ligand is whole and bonded to the reacting atom, and no other metal atom has moved by over 1.6 Å, were counted. Those counts include a deeper search, from new starts and with more moves of anions, for the surface with 1 tfac on its Ga atom and 1 H on its O atoms. Molecules' shapes and spins were searched with the learned potential OrbMol-v2. DFT relaxed the lowest one or few of each, and its own lowest is given. A lower form may exist."}, "known_errors": ["This sort missed our check against whether acetylacetone etches oxide powders continuously, a little or not at all, which tests only an order. Over 9 cases, the energy of an atom's whole removal from one flat face in r²SCAN+rVV10 put 7 of 20 like pairs (35%) in the measured order, where the mark was 75% and chance gives 50%. So these energies alone don't tell which oxides an acid etches. No other acid was tested. Split afterwards, 4 of 6 pairs of one valence were right, but only 3 of the other 14. The likely reason is that these energies lack the entropy of the gas that is used up, and so favour a metal that takes more ligands.", "A search with twice the effort and another seed led DFT to a form of one of the changed surfaces over 0.1 eV lower in 11 of 46 repeated cases (by up to 1.33 eV). Those repeats were made without any deeper search. On halides, slabs with 1.5 to 2.1 times the atoms changed 12 cases' energies by 0.076 eV on average (2.1% of their mean size), and by at most 0.22. VASP, on the same structures and where it found the same total moments, changed 26 cases' energies by 0.035 eV on average (1.3% of their mean size), and by at most 0.18. A finer k-mesh changed 24 cases' energies by 0.007 eV on average (0.2% of their mean size), and by at most 0.08.", "With two or more ligands on the atom, one search alone can miss a far lower form. ", "Molecules and crystals passed our check of the changes between like cases, against measured or tabulated enthalpies, which include the vibrations that these energies lack. r²SCAN+rVV10's mean errors, with their shares of the enthalpies' mean size, were 0.17 eV (5%) for 19 sublimations of halides, 0.10 eV (9%) for 13 gaseous dimers and adducts, 0.31 eV (33%) for 9 gas reactions that each exchange two to four F for Cl (half of it from InF₃ alone) and 0.33 eV (35%) for 4 reactions that form gaseous acetylacetonates. In the first two groups its values mostly lie above the enthalpies. On r²SCAN+rVV10's structures the four shares were 4, 8, 50 and 52% in HSE06-D3(BJ); 11, 10, 39 and 46% in rev-vdW-DF2; 43, 42, 41 and 53% in RPBE; 4, 5, 35 and 24% in ωB97M-V.", "Energies are electronic ones, extrapolated to no smearing, with no zero-point, thermal or entropy terms and no spin–orbit coupling. They hold for this slab and coverage, and the slab's size wasn't varied for this case.", "These are differences between minima. No barrier was calculated, nor any decomposition of the ligands, and each gas is the one written molecule, though some would condense or form larger ones."], "values": [{"quantity": "energy to take up the last ligand from its acid", "definition": "[the starting surface] + Htfac → [the surface with 1 tfac on its Ga atom and 1 H on its O atoms]", "eV": {"r²SCAN+rVV10": -3.62, "HSE06-D3(BJ)": -3.57, "rev-vdW-DF2": -3.06, "RPBE": -1.94, "ωB97M-V": -3.76}, "agreement": "The 4 methods with dispersion agree on the sign, and span 0.70 eV, or 19% of r²SCAN+rVV10's value. RPBE, without dispersion, has the same sign as r²SCAN+rVV10."}], "notes": ["In the search for the surface with 1 tfac on its Ga atom and 1 H on its O atoms, the learned potential met a form 0.30 eV below its own lowest, in which a ligand broke up or bonded to another atom than a metal's, and which DFT didn't calculate. That form was passed over, so the state may be metastable.", "With 1 tfac, 1 of the surface's own O has changed site. That state's energy includes this, on which the methods can differ much."], "states": {"about": "All of these are r²SCAN+rVV10's, unless a key names another method. An atom's number is its place in the cell, and a bonded neighbour is any atom within about 1.3 times the sum of the covalent radii. A slab's gap and edges are those of the whole thin slab at its k-points, surface states and underside included, so they aren't the material's own. The dipole is the whole cell's, and is positive where its positive end is on top. Numbers differ from state to state. Positions are those of the reacting atom, its ligands and their bonded neighbours, or of the atoms around a vacancy, with the vacuum along +z.", "each": [{"state": "the starting surface", "formula": "Ga₄₈O₇₂", "bonded_neighbours_Å": {"Ga104": "O111 1.73, O116 1.79, O98 1.83"}, "bonds_that_tie_it_to_the_surface_Å": {"Ga104": [1.73, 1.79, 1.83]}, "bader_charges_e": {"Ga104": 1.85}, "gap_eV": {"r²SCAN+rVV10": 1.92, "HSE06-D3(BJ)": 3.11}, "band_edges_from_the_vacuum_eV": {"r²SCAN+rVV10": {"highest_filled": -6.41, "lowest_empty": -4.48}, "HSE06-D3(BJ)": {"highest_filled": -7.19, "lowest_empty": -4.08}}, "dipole_e_Å": 0.0, "positions_Å": "O98 4.44 11.78 12.22; Ga104 4.29 10.41 13.43; O111 2.68 9.92 13.80; O116 5.84 9.57 13.76"}, {"state": "the surface with 1 tfac on its Ga atom and 1 H on its O atoms", "formula": "Ga₄₈C₅H₅O₇₄F₃", "other_starts_relaxed_by_dft_lie_higher_by_eV": [0.01, 0.01, 0.32, 0.39, 0.5, 0.5], "bonded_neighbours_Å": {"Ga104": "O116 1.76, O98 1.83, O110 1.91, O121 1.99", "H135": "O111 0.97"}, "bonds_that_tie_it_to_the_surface_Å": {"Ga104": [1.76, 1.83, 1.91]}, "ligands'_bonds_to_metal_atoms_Å": ["tfac: O121–Ga102 2.36, O121–Ga104 1.99, O130–Ga108 1.88"], "rise_from_its_starting_place_Å": 0.38, "bader_charges_e": {"Ga104": 1.92, "O121": -1.25, "O130": -1.22, "sum over the ligands": -0.64}, "gap_eV": {"r²SCAN+rVV10": 1.47, "HSE06-D3(BJ)": 2.62}, "band_edges_from_the_vacuum_eV": {"r²SCAN+rVV10": {"highest_filled": -5.37, "lowest_empty": -3.9}, "HSE06-D3(BJ)": {"highest_filled": -6.15, "lowest_empty": -3.53}}, "dipole_e_Å": 0.79, "positions_Å": "O98 4.51 11.91 12.15; Ga102 7.06 13.03 13.59; Ga104 3.83 11.51 13.81; Ga108 5.78 7.56 13.41; O110 2.99 13.21 13.88; O111 0.14 11.76 14.86; O116 2.78 10.10 13.87; O121 5.58 11.62 14.76; C122 5.90 11.37 16.00; C123 6.01 12.65 16.84; F124 6.36 12.42 18.11; F125 6.95 13.45 16.30; F126 4.85 13.31 16.84; C127 6.25 10.18 16.55; C128 6.29 8.97 15.80; C129 7.12 7.82 16.24; O130 5.65 8.91 14.71; H131 6.61 10.17 17.57; H132 8.07 7.89 15.69; H133 6.67 6.87 15.96; H134 7.34 7.86 17.31; H135 0.68 10.98 15.06"}, {"state": "Htfac", "formula": "C₅H₅O₂F₃", "bonded_neighbours_Å": {"H1": "O11 1.02"}, "bader_charges_e": {"H1": 0.65, "O11": -1.19}}]}, "run_times": ["r²SCAN+rVV10 relaxation in our DFT code, with the learned potential PET-MAD choosing the steps, 8 runs (120 to 135 atoms): 58 to 349 s each on 16 vCPUs (AMD EPYC, Intel Xeon).", "r²SCAN+rVV10 single point in our DFT code, with a search for lower electronic states, 8 runs (120 to 135 atoms): 66 to 148 s each on 16 vCPUs (AMD EPYC, Intel Xeon).", "search for low forms with the learned potential PET-MAD and D3(BJ), 4 runs (122 to 135 atoms): 1,731 to 3,764 s each on 16 vCPUs (AMD EPYC).", "search for low forms with the learned potential PET-MAD and D3(BJ) (120 atoms): 2,287 s on 32 vCPUs (AMD EPYC).", "rev-vdW-DF2 single point in our DFT code, with a search for lower electronic states, 2 runs (120 to 135 atoms): 42 to 95 s each on 16 vCPUs (AMD EPYC).", "RPBE single point in our DFT code, with a search for lower electronic states, 2 runs (120 to 135 atoms): 30 to 43 s each on 16 vCPUs (AMD EPYC).", "HSE06-D3(BJ) single point in our DFT code, with a search for lower electronic states (120 atoms): 12 s on one H200.", "ωB97M-V single point in our DFT code, with a search for lower electronic states (120 atoms): 27 s on one H200.", "HSE06-D3(BJ) single point in our DFT code, with a search for lower electronic states (135 atoms): 25 s on one H100.", "ωB97M-V single point in our DFT code, with a search for lower electronic states (135 atoms): 47 s on one H100.", "search for a molecule's low forms with the learned potential OrbMol-v2 (15 atoms): 101 s on 8 vCPUs (AMD EPYC).", "r²SCAN+rVV10 relaxation of a molecule in our DFT code, with the learned potential OrbMol-v2 choosing the steps (15 atoms): 47 s on 16 vCPUs (AMD EPYC).", "r²SCAN+rVV10 single point of a molecule in our DFT code, with a search for lower electronic states (15 atoms): 43 s on 16 vCPUs (AMD EPYC).", "rev-vdW-DF2 single point of a molecule in our DFT code, with a search for lower electronic states (15 atoms): 20 s on 16 vCPUs (AMD EPYC).", "RPBE single point of a molecule in our DFT code, with a search for lower electronic states (15 atoms): 10 s on 16 vCPUs (AMD EPYC).", "HSE06-D3(BJ) single point of a molecule in our DFT code, with a search for lower electronic states (15 atoms): 19 s on one H200.", "ωB97M-V single point of a molecule in our DFT code, with a search for lower electronic states (15 atoms): 22 s on one H200."]}